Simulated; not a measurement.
{"formula": "Mo2O2(PO4)(P2O7)", "space_group": "P-1", "property": "refractive index and optical absorption", "method": {"name": "r²SCAN+U by independent particles, moved to HSE06's gap, without excitons, local fields, phonons or spin–orbit coupling", "program": "dft", "known_error": "We have no test on magnets, and in our tests on 54 other crystals with direct gaps over 1.2 eV, it missed the refractive index measured below the gap by 3% on average."}, "notes": ["Those differ slightly, which adds to the error of any difference between the runs, and can by itself fail a check.", "In a magnet one shift for all transitions is crude, and those within an ion's own shell, which colour many such crystals, are missing.", "The onsets share the error of HSE06's gap. In our one test on a magnet of a 4d or 5d metal HSE06's gap was about 2 eV wider than the measured one, and in 44 magnetic insulators of 3d metals it missed by 0.7 eV on average.", "Coordinates of k are in the reciprocal axes of the conventional cell.", "The remaining notes are on the crystal's structure and ground state.", "The gap in r²SCAN+U may be too narrow, but a U on Mo or W can also open a gap in a crystal that is really a metal.", "r²SCAN+U can choose the wrong magnetic order, or give one to a crystal that really has none.", "A U can give moments to a compound with one d electron that really has none, as it does the metal SrVO₃, and VO₂, whose ions really pair."], "caution": "Some of these results are doubtful; see the notes after them.", "structure": {"cell": {"a": 6.343, "b": 6.905, "c": 12.435, "alpha": 81.47, "beta": 87.13, "gamma": 76.01}, "sites": [["Mo", "2i", 0.1939, 0.1721, 0.128], ["Mo", "2i", 0.2411, 0.1864, 0.6212], ["P", "2i", 0.1345, 0.3778, 0.3543], ["P", "2i", 0.2621, 0.9914, 0.8786], ["P", "2i", 0.2769, 0.7446, 0.3141], ["O", "2i", 0.0787, 0.8109, 0.3856], ["O", "2i", 0.0949, 0.5038, 0.6383], ["O", "2i", 0.105, 0.8526, 0.8756], ["O", "2i", 0.1413, 0.4178, 0.0832], ["O", "2i", 0.1614, 0.2131, 0.2783], ["O", "2i", 0.2193, 0.1679, 0.7892], ["O", "2i", 0.2413, 0.2767, 0.46], ["O", "2i", 0.2365, 0.0669, 0.9895], ["O", "2i", 0.2696, 0.8669, 0.2021], ["O", "2i", 0.282, 0.5195, 0.2936], ["O", "2i", 0.3296, 0.9389, 0.6251], ["O", "2i", 0.479, 0.7299, 0.377], ["O", "2i", 0.4925, 0.8546, 0.8717]], "relaxed_in": "r²SCAN+U (U = 2.7 eV on Mo)", "starting_structure": "a calculated one from the Alexandria database"}, "values": {"refractive_index_at_long_wavelengths": 1.89, "electronic_permittivity": 3.58, "refractive_index_at_589_nm": 2.02, "refractive_index_at_589_nm_by_polarisation": {"at 11° from a": 1.97, "nearly perpendicular to the ab plane": 1.99, "at 25° from b": 2.08}, "birefringence_at_long_wavelengths": 0.108, "birefringence_at_589_nm": 0.11, "abbe_number": null, "onset_of_direct_absorption_at_1_per_μm_eV": 2.24, "onset_above_band_gap_eV": 1.26, "onset_of_direct_absorption_at_10_per_μm_eV": 3.17, "direct_absorption_at_589_nm_per_μm": 0, "efficiency_of_an_ideal_solar_cell_0.5_μm_thick_by_direct_absorption_percent": 11.4}, "ground_state": {"method": "r²SCAN+U", "program": "dft", "energy_above_hull_meV_per_atom": 0, "magnetic_order": "ferromagnetic", "kind_of_order_is_decided_in_this_method": false}, "notes_on_the_results": {"notes": ["Every transition is moved up by 0.20 eV, which makes the least direct gap 1.06 eV, as in HSE06. The band gap in HSE06 is 0.98 eV, and without phonons nothing is absorbed between the two.", "The transition across r²SCAN+U's least direct gap, at the zone-boundary point k = (0, 0.5, 0), is forbidden or nearly so: its Kane energy 2|p|²/m is under 0.01 eV. No transition at that point up to 3.0 eV higher has a mean Kane energy of 1 eV.", "Direct absorption that is under 1 per μm, but can still matter in a thick piece, begins at the least direct gap of 1.06 eV.", "Some polarisation reaches 1 per μm at 1.08 eV, but from 1.70 to 2.19 eV none does, and only at 2.42 eV do they all. The first polarisation lies at 13° from c and the last at 39° from b, 41° apart. In between, the strongest absorption falls back to 0.00 per μm, at 1.86 eV.", "Up to 8 eV, the mean ε₂, smoothed, has peaks of 0.65 at 2.5 eV, 2.5 at 4.6 eV and 2.9 at 5.3 eV.", "The mean index doesn't rise from 656 nm to 486, where it is 1.96 and 1.94, so it has no Abbe number.", "Sunlight (AM1.5G) offers 49.2 mA/cm² above the band gap of 0.98 eV, of which a film 500 nm thick on a mirror, with no reflection at its front, absorbs 18.5 by direct transitions. With only the radiative loss of a perfect absorber with that gap, a film's efficiency would be 11.4%.", "A weaker band lies below the main absorption, and the onset at 1 per μm may be either's.", "HSE06 can hold up moments and open a false gap in a compound of a 4d or 5d metal that is really a metal, as many ruthenates and molybdates are.", "The remaining notes are on the crystal's structure and ground state.", "The magnetic order is undecided, since the lowest states are too close to rank with confidence.", "The gap depends on the order: in r²SCAN+U and on the same k-points, another state, with opposed spins and no net moment, has a gap that is 0.15 eV wider."]}, "run_times": {"this_property": ["HSE06 single point with band energies (36 atoms, 18 k-points, bands at 8 k-points, spin-polarised): 90 s on 32 vCPUs (AMD EPYC).", "PBEsol+U single point, 2 runs (36 atoms, 6 k-points, spin-polarised): 13 to 21 s each on 4 vCPUs (AMD EPYC).", "PBEsol+U search for the lowest filling of the orbitals (36 atoms, 6 k-points, spin-polarised, light settings): 2.2 min on 4 vCPUs (AMD EPYC).", "HSE06 single point with band energies (36 atoms, 18 k-points, bands at 8 k-points, spin-polarised): 6.6 min on 32 vCPUs (AMD EPYC).", "r²SCAN+U single point with independent-particle optics, 2 runs (36 atoms, 90 k-points, spin-polarised): 2.2 min (1 k-point for the optics, 67 empty bands) and 61 min (130 empty bands) on 16 vCPUs (AMD EPYC).", "Together these used 21 vCPU-hours."]}}